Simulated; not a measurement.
{"formula": "CdTe", "space_group": "P6_3mc", "property": "point defect", "of": {"defect": "I on Te's site"}, "method": {"name": "HSE06 supercell at one k-point, with the atoms held where r²SCAN+rVV10 left them after a search in PBEsol, and corrected for its size", "program": "VASP 6.6.1, with our DFT code for the band gap and the permittivities, and pydefect 0.10.1 for the correction", "known_error": "Twenty donors' levels were 0.13 eV from measured ones on average, but the eight deeper than 0.1 eV were 0.3 off and the worst 1.2."}, "notes": ["Charges from +1 to −1 were calculated, in a supercell of 48 atoms whose images lie 11.9 Å apart. There, at one mean-value k-point, away from Γ, VASP relaxed nine defect structures with PBEsol, and then, with r²SCAN+rVV10, the best at each charge that the defect held. A relaxation stops, often at its first step in the second functional, once it is predicted to gain under 4 meV more in the first or 8 meV in the second, and that gain is counted. One that runs out of steps may have up to 50 meV left. The size correction (after Kumagai and Oba) uses a static permittivity of 10.0 to 10.4 by axis.", "Only the nearest neighbours are listed, so longer bonds may be left out.", "A shallow level's depth isn't the hybrid's own, since the model takes its mass and permittivity from the study in r²SCAN.", "The remaining notes are on the crystal's structure and ground state.", "The gap in r²SCAN+rVV10 is typically 20 to 30% too narrow, by our tests.", "With spin–orbit coupling a gap in r²SCAN+rVV10 is usually too narrow, so it needn't be nearer the real one than the gap without."], "caution": "Some of these results are doubtful; see the notes after them.", "values": {"host_band_gap_eV": 1.61, "stable_charges": [1, 0], "transition_levels": [{"charges": "+1/0", "above_valence_band_eV": 1.6, "below_conduction_band_eV": 0.01, "kind": "shallow donor"}]}, "measured": ["Measured on CdTe (F-43m): defect level below the conduction band 14.8 meV, or 0.0148 eV (for I, donor, Te site, Hall effect).", "Measured on CdTe (F-43m): defect level below the conduction band 0.0148 eV (for I, donor, Te site, Hall effect).", "Measured on CdTe (F-43m): defect level below the conduction band 14.8 meV (for I, donor, Te site, Hall effect).", "Measured on CdTe (F-43m): defect level below the conduction band 14 meV (for I, donor, Te site, photoluminescence)."], "structure": {"cell": {"a": 4.605, "c": 7.55}, "sites": [["Cd", "2b", "1/3", "2/3", 0], ["Te", "2b", "1/3", "2/3", 0.3742]], "relaxed_in": "r²SCAN+rVV10", "starting_structure": "a calculated one from the Materials Project"}, "ground_state": {"method": "r²SCAN+rVV10", "program": "our DFT code", "energy_above_hull_meV_per_atom": 0, "magnetic_order": "none"}, "notes_on_the_results": {"notes": ["VASP then ran HSE06 on two of the defect's structures and on the perfect cell, with the atoms held. Those are the states that were stable in r²SCAN or might become so, and the hybrid hasn't tested any other charge. The valence-band top is the perfect cell's highest level, moved by r²SCAN's step from its k-point to the true top, and the gap of 1.6 eV is HSE06's by our DFT code. These values leave out spin–orbit coupling, which narrows the ground state's gap by 0.26 eV.", "As the Fermi level rises through the gap, the defect's charge goes from +1 to 0. (+1/0) is shallow: no deeper state of its electron was found, and a hydrogen-like model with a calculated band mass of 0.11 free-electron masses binds it by roughly 0.015 eV. No negative state was found to be stable in the gap.", "Counting from the valence-band top, the study from r²SCAN+rVV10's energies, in the same gap, has (+1/0) shallow, about 0.015 eV from the conduction-band bottom by a hydrogen-like model.", "At a charge of +1, it has 4 Cd at 3.03 to 3.07 Å, where Te had 4 Cd at 2.82 Å.", "In HSE06 some of the charge is in a band at a charge of 0, so that state is left out.", "At a charge of −1 the extra electrons spread widely from each of the search's usual starting structures that settled in PBEsol, whose conduction band lies too low. So four distorted starting structures were relaxed again at a k-point where that band lies 0.49 eV higher. The lowest structure that kept those electrons localised was relaxed in r²SCAN+rVV10 at the usual k-point, and kept them there too.", "These further numbers aren't settled. A state at a charge of 0 isn't counted, since some of the charge is in a band. If it is counted, then by HSE06's own states, at +1 and 0, (+1/0) lies 0.67 eV inside the conduction band. The energy of so spread an electron depends on the cell. At its one k-point, the perfect crystal's lowest empty level lies 0.95 eV above the conduction-band bottom, and the electron gains up to 0.08 eV by exchange with itself.", "Another form of this crystal is 3 meV per atom lower, so this one may be unstable to a distortion that this supercell can't hold."]}, "run_times": {"this_property": ["Our DFT code, r²SCAN single point, 2 runs (4 atoms): 6 s (75 k-points) and 7 s (320 k-points) on 4 vCPUs (AMD EPYC).", "Our DFT code, r²SCAN single point with band energies, 3 runs (4 atoms): from 6 s (75 k-points, bands at 3 k-points) to 10 s (75 k-points, bands at 60 k-points) on 4 vCPUs, summing to 22 s.", "Our DFT code, HSE06 single point (4 atoms, 144 k-points): 20 s on 16 vCPUs (AMD EPYC).", "Our DFT code, r²SCAN DFPT Γ-point phonons, permittivity and Born charges with their ground state (4 atoms, 196 k-points, 600-point k-mesh for the density and further k-points of its own for the field's response): 91 s on 4 vCPUs (AMD EPYC).", "pydefect, finite-size charge corrections, 10 runs: 2 to 3 s each on 4 vCPUs, summing to 26 s.", "Its runs, timed or not, include those on the perfect crystal, and the semilocal search for the defect's structures."]}}